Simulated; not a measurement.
{"formula": "LiNpVO6", "space_group": "P-1", "property": "relaxed structure and formation energy", "method": {"name": "r²SCAN+U (U = 1 eV on Np and 1 eV on V)", "program": "dft", "known_error": "On 18 oxides and halides of Np and Pu in our tests, each left out of the fit of its elements' energies, it missed measured formation enthalpies by 0.04 eV per atom on average, but, partly against estimated enthalpies, it put some halides 0.05 to 0.27 too low."}, "notes": ["DFT took every step of the relaxation. No distortion of lower symmetry was looked for, except any that an order of spins or orbitals brings, so the crystal may be unstable against one.", "The values with spin–orbit coupling rest on a further run, with no atom moved and the spins started along c. All the others leave it out.", "The hull is built from a list of measured and predicted phases of these elements, in the same method. Most of those were relaxed by a learned potential and then loosely by DFT, which in a few left the potential's cell as it was.", "The energies of the metals with a U, and of O₂, F₂ and Cl₂, each have a shift that is fitted to measured formation enthalpies.", "A label such as Np1 counts that element's sites, in the structure's order.", "The formation energy is relative to bcc Li, Np's fitted energy, V's fitted energy and O₂'s fitted energy.", "Our list of phases has no other structure of this formula, so none was compared.", "The moments on neptunium are the spins alone, without the orbital moment, which opposes the spin and is usually as large or larger. The real moments on neptunium, and their order, may be quite different, or they may vanish.", "Neptunium has no stable isotope, so this crystal is radioactive.", "The formation energy isn't corrected for spin–orbit coupling.", "In our tests on NpO₂ and PuO₂, the gap in r²SCAN+U was 0.9 to 1.4 eV too narrow (against the measured gaps in McCleskey et al., J. Appl. Phys. 113, 013515, 2013).", "With spin–orbit coupling a gap in r²SCAN+U is usually too narrow, so it needn't be nearer the real one than the gap without.", "r²SCAN+U can choose the wrong magnetic order, or give one to a crystal that really has none."], "caution": "Some of these results are doubtful; see the notes after them.", "values": {"formation_energy_eV_per_atom": -2.64, "energy_above_hull_meV_per_atom": 0, "band_gap_eV": 2.05, "gap_is_direct": true, "least_direct_gap_eV": 2.05, "density_g_per_cm3": 4.99, "volume_Å3_per_atom": 14.45, "magnetic_order": "ferromagnetic", "kind_of_order_is_decided_in_this_method": false, "net_moment_μB_per_formula_unit": 1.0, "band_gap_with_spin_orbit_eV": 1.72, "dimensions_of_bonding": 3, "is_polar": false, "nearest_neighbours_Å": {"V–O": 1.68, "Np–O": 1.77, "Li–O": 2.05}, "neighbours": {"Li": "5 O at 2.05 to 2.31 Å [LiO₅ trigonal bipyramid]", "Np1 and Np2": "6 O (2 at 1.77 to 1.78 and 4 at 2.23 to 2.30 Å, the nearest two 180° apart) [NpO₆ octahedron, uneven bonds, angles 83 to 97°]", "V": "4 O (1 at 1.68, 2 at 1.72 and 1 at 1.73 Å) [VO₄ tetrahedron]", "O1, O4 and O5": "1 V at 1.72 to 1.73 Å, 1 Li at 2.06 to 2.12 Å and 1 Np at 2.25 to 2.30 Å", "O2": "1 Np at 1.78 Å and 1 Li at 2.05 Å", "O3": "1 Np at 1.77 Å and 1 Li at 2.31 Å", "O6": "1 V at 1.68 Å and 1 Np at 2.23 Å"}, "shortest_distances_of_other_pairs_Å": {"Li–V": 3.2, "Li–Np": 3.23, "Np–V": 3.48}, "lowest_mixture_of_other_formulas": [{"formula": "LiVO3", "space_group": "C2/c", "share_of_atoms": 0.556, "formation_energy_eV_per_atom": -2.415, "structure_is_from": "the Materials Project"}, {"formula": "NpO3", "space_group": "I4/mcm", "share_of_atoms": 0.444, "formation_energy_eV_per_atom": -2.846, "structure_is_by_analogy": true}], "energy_above_that_mixture_meV_per_atom": -33}, "structure": {"cell": {"a": 5.067, "b": 5.342, "c": 10.015, "alpha": 89.05, "beta": 83.16, "gamma": 75.21}, "sites": [["Li", "2i", 0.0443, 0.56, 0.2267], ["Np", "1a", 0, 0, 0], ["Np", "1h", 0.5, 0.5, 0.5], ["V", "2i", 0.4114, 0.9829, 0.2565], ["O", "2i", 0.1762, 0.1786, 0.1636], ["O", "2i", 0.1848, 0.5089, 0.6008], ["O", "2i", 0.2373, 0.7018, 0.0279], ["O", "2i", 0.2901, 0.7329, 0.3286], ["O", "2i", 0.2733, 0.1382, 0.8371], ["O", "2i", 0.4611, 0.1641, 0.3818]], "relaxed_in": "r²SCAN+U (U = 1 eV on Np and 1 eV on V)", "before_relaxation": {"source": "a guess, made by putting other elements into another crystal's structure, and relaxing or resizing it with learned potentials", "space_group": "P-1", "cell": {"a": 5.126, "b": 5.389, "c": 9.881, "alpha": 88.52, "beta": 83.07, "gamma": 76.17}, "sites": [["Li", "2i", 0.0516, 0.56, 0.2265], ["Np", "1a", 0, 0, 0], ["Np", "1h", 0.5, 0.5, 0.5], ["V", "2i", 0.4022, 0.9903, 0.2581], ["O", "2i", 0.1667, 0.1813, 0.1643], ["O", "2i", 0.1883, 0.508, 0.6075], ["O", "2i", 0.224, 0.7021, 0.0396], ["O", "2i", 0.2877, 0.7357, 0.3318], ["O", "2i", 0.2886, 0.1157, 0.8399], ["O", "2i", 0.4485, 0.172, 0.3856]]}}, "notes_on_the_results": {"notes": ["Another state ties with parallel spins, which are shown by convention.", "The lowest orders that were compared lie within 1 meV per magnetic atom of each other, so in this method the crystal would order only below about 10 K, if at all, unless other pairs of spins couple more strongly.", "Through its 5 O, Li shares an edge with 1 Np, and corners with 3 Np and 3 V. Through its 6 O, Np1 shares edges with 2 Li, and corners with 2 Li and 4 V. Through its 6 O, Np2 shares corners with 4 Li and 4 V. Through its 4 O, V shares corners with 3 Li and 4 Np.", "The magnetic order is undecided, since the lowest states are too close to rank with confidence.", "The gap depends on the order: in r²SCAN+U and on the same k-points, another state, with opposed spins and no net moment, has a gap that is 0.09 eV wider.", "Occupations of the f and d shells' natural orbitals, out of 1 for each spin, with U = 1 eV on Np and 1 eV on V: Np1, majority 1.00, 0.63, 0.28, 0.27, 0.13, 0.12, 0.04 and minority 0.59, 0.24 × 2, 0.10, 0.09, 0.04, 0.00; Np2, majority 1.00, 0.62, 0.28, 0.27, 0.13, 0.10, 0.05 and minority 0.58, 0.25, 0.24, 0.11, 0.08, 0.05, 0.00; V, 0.35 × 2, 0.34, 0.29, 0.28 in both spins. These 5f orbitals are found without spin–orbit coupling, which would mix them, so the real states are combinations of them.", "The electrons with a U may settle in several states, and this is the lowest that a search found in this cell.", "The band gap is direct, at Γ. Both edges of the gap belong to the majority spin. The valence bands are as high at the zone-boundary point k = (0, 0.5, −0.5), to within 0.01 eV. Here k is in the reciprocal axes of the conventional cell."]}, "run_times": {"relaxation_and_ground_state": ["The learned potential PET-OMat, first guess at the structure, which DFT may not use (18 atoms): 11 s on 4 vCPUs (AMD EPYC).", "r²SCAN+U single point, 36 runs (spin-polarised): from 14 s (36 atoms, 12 k-points, light settings) to 4.9 min (36 atoms, 96 k-points) on 16 vCPUs, summing to 32 min.", "r²SCAN+U single point, 16 runs (18 atoms, light settings): from 29 s to 64 s (both of those: 24 k-points, spin-polarised) on 4 vCPUs (Intel Xeon), summing to 12 min.", "r²SCAN+U search for the lowest filling of the orbitals, 4 runs (18 atoms, 12 k-points, spin-polarised, light settings): 34 to 54 s each on 4 vCPUs (Intel Xeon), summing to 2.8 min.", "r²SCAN+U relaxation, 3 runs (18 atoms, spin-polarised): from 43 s (40 k-points, 5 steps) to 3.6 min (32 k-points, 15 steps) on 16 vCPUs, summing to 6.2 min.", "r²SCAN+U single point with band energies, 3 runs (18 atoms, spin-polarised): from 19 s (24 k-points, bands at 17 k-points) to 92 s (160 k-points, bands at 102 k-points) on 16 vCPUs (Intel Xeon), summing to 3.0 min.", "r²SCAN+U+SOC single point with band energies, 2 runs (18 atoms, 24 k-points): 1.8 min (bands at 17 k-points) and 21 min (with a search for the band edges over many further k-points) on 16 vCPUs (Intel Xeon).", "Together these used 18 vCPU-hours."]}}